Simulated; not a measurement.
{"formula": "Y5RuRh2", "space_group": "Pbam", "property": "relaxed structure and formation energy", "method": {"name": "r²SCAN", "program": "dft", "known_error": "On alloys and other crystals with few anions or none in our tests, it missed measured formation enthalpies by 0.05 eV per atom and volumes by 1.5% on average. Its competing phases and elements may have used any of our builds. Put on one zero, their energies agreed within 0.13 meV per atom in nine of ten, but about one magnetic run in fifty ended in another state."}, "notes": ["A learned potential took the relaxation's first steps, and DFT finished it. No distortion of lower symmetry was looked for, except any that an order of spins or orbitals brings, so the crystal may be unstable against one.", "The hull is built from a list of measured and predicted phases of these elements, in the same method. Most of those were relaxed by a learned potential and then loosely by DFT, which in a few left the potential's cell as it was.", "In our tests the cohesive energies of 22 transition metals missed by 0.4 eV per atom on average, and a compound carries its elements' errors in proportion.", "The states at the Fermi level are averaged over about 0.1 eV.", "A label such as Y1 counts that element's sites, in the structure's order.", "The formation energy is relative to hcp Y (ferromagnetic in r²SCAN, unlike the real metal; the moments lower that metal by about 40 meV per Y atom), hcp Ru and fcc Rh.", "Our list of phases has no other structure of this formula, so none was compared."], "structure": {"cell": {"a": 7.603, "b": 11.906, "c": 4.216}, "sites": [["Y", "2a", 0, 0, 0], ["Y", "4g", 0.1651, 0.2981, 0], ["Y", "4h", 0.1759, 0.5895, 0.5], ["Ru", "2c", 0, 0.5, 0], ["Rh", "4h", 0.0353, 0.8314, 0.5]], "relaxed_in": "r²SCAN", "before_relaxation": {"source": "a calculated one from the Alexandria database", "space_group": "Pbam", "cell": {"a": 7.606, "b": 11.971, "c": 4.246}, "sites": [["Y", "2a", 0, 0, 0], ["Y", "4g", 0.1638, 0.2972, 0], ["Y", "4h", 0.1762, 0.5904, 0.5], ["Ru", "2c", 0, 0.5, 0], ["Rh", "4h", 0.0397, 0.8316, 0.5]]}}, "values": {"formation_energy_eV_per_atom": -0.552, "energy_above_hull_meV_per_atom": 50, "cohesive_energy_eV_per_atom": 5.27, "band_gap_eV": 0.0, "states_at_fermi_level_per_eV_per_atom": 0.59, "unenhanced_sommerfeld_coefficient_mJ_per_K2_per_mol_of_atoms": 1.39, "density_g_per_cm3": 6.54, "volume_Å3_per_atom": 23.85, "magnetic_order": "none", "dimensions_of_bonding": 3, "is_polar": false, "nearest_neighbours_Å": {"Y–Ru": 2.71, "Y–Rh": 2.89}, "neighbours": {"Y1": "4 Rh at 2.92 Å and 6 Y (4 at 3.41 and 2 at 3.50 Å)", "Y2": "1 Ru at 2.71 Å, 4 Rh (2 at 3.02 and 2 at 3.13 Å) and 5 Y (2 at 3.47, 1 at 3.50 and 2 at 3.60 Å)", "Y3": "2 Ru at 2.71 Å, 2 Rh at 2.89 and 3.07 Å and 7 Y at 3.41 to 3.60 Å", "Ru": "6 Y at 2.71 Å [octahedron, angles 78 to 102°]", "Rh": "8 Y at 2.89 to 3.13 Å"}, "lowest_mixture_of_other_formulas": [{"formula": "Y5Rh3", "space_group": "P4/ncc", "share_of_atoms": 0.667, "formation_energy_eV_per_atom": -0.737, "structure_is_by_analogy": true}, {"formula": "Y3Ru2", "space_group": "I4/mmm", "share_of_atoms": 0.25, "formation_energy_eV_per_atom": -0.331, "structure_is_by_analogy": true}, {"formula": "Y7Ru3", "space_group": "Pnma", "share_of_atoms": 0.083, "formation_energy_eV_per_atom": -0.326, "structure_is_by_analogy": true}], "energy_above_that_mixture_meV_per_atom": 50}, "notes_on_the_results": {"notes": ["No lower state came from starting with parallel spins."]}, "run_times": {"relaxation_and_ground_state": ["The learned potential PET-MAD, first guess at the structure, which DFT may not use (16 atoms): 15 s on 4 vCPUs (AMD EPYC).", "r²SCAN single point, 2 runs (16 atoms): 33 s (30 k-points, spin-polarised) and 37 s (108 k-points, light settings) on 4 vCPUs (Intel Xeon).", "r²SCAN single point, 3 runs (16 atoms): from 17 s (240 k-points) to 23 s (108 k-points, spin-polarised, light settings) on 16 vCPUs (Intel Xeon), summing to 60 s.", "r²SCAN relaxation (16 atoms, 120 k-points, 6 steps): 28 s on 16 vCPUs (Intel Xeon).", "r²SCAN single point with band energies (16 atoms, 120 k-points, bands at 126 k-points): 38 s on 16 vCPUs (Intel Xeon).", "Together these used 39 vCPU-minutes."]}}